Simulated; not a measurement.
{"formula": "CrFe2Ir", "space_group": "I-4m2", "property": "orbital make-up of the electronic states", "method": {"name": "r²SCAN, with Löwdin's projections of the states", "program": "our DFT code", "known_error": "In our tests on 61 crystals, our DFT code and VASP agreed within 0.05 eV on a centre and 1 point on a share nine times in ten, but another choice of orbitals often changes a share by 10 to 60% of itself, and typically moves a centre by 0.1 eV, or by 0.3 for an early metal's d and 0.7 for a metal's p."}, "notes": ["Our DFT code projects the states on free atoms' orbitals, made orthogonal by Löwdin's method, and our own script averages over energy, so counts and shares are approximate.", "A shell's centre is the mean energy of the middle 80% of its filled states, over all its element's atoms, and its marks are the means around their 10% and 90% points. Its count includes its share of the bonds, so a formally empty shell has one too.", "Energies are from the Fermi level, and states are counted down to −12 eV, or −17 for Cr 3d. A shell may have gaps between its marks, so its centre is a mean and needn't be a level. Weight in a distant band can pull a mark far out, and the centre too.", "Densities of states are of both spins, and are converged to about 5%, except beside narrow peaks and in dips. Those at the Fermi level are averaged over about 0.1 eV, so beside a steep edge they take in its tail.", "The rest of the states lies in shells that aren't named, such as most elements' outer s, or in no orbital, as between the atoms. Most metals' empty p shells aren't projected on, so their neighbours' counts and shares take in part of that weight.", "These states are calculated without spin–orbit coupling, which would split Ir 5d.", "The remaining notes are on the crystal's structure and ground state.", "r²SCAN puts the magnetic metals Cr, Fe and Co too low in energy beside many of their compounds, so one that has been made can seem unstable, most of all where that element is among its competing phases.", "r²SCAN can give a metal moments that are too large, or that the real one lacks, and can choose the wrong order."], "values": {"filled_shells": {"Cr 3d": {"electrons_per_atom": 5.0, "centre_eV": -2.49, "lower_mark_eV": -4.9, "upper_mark_eV": -0.6}, "Fe 3d": {"electrons_per_atom": 6.6, "centre_eV": -3.21, "lower_mark_eV": -5.2, "upper_mark_eV": -1.0}, "Ir 5d": {"electrons_per_atom": 8.1, "centre_eV": -3.34, "lower_mark_eV": -5.4, "upper_mark_eV": -1.2}}, "states_at_the_fermi_level_per_eV_per_atom": 0.58, "mean_states_per_eV_per_atom_in_ranges_from_the_fermi_level": {"−1.5 to 0 eV": 1.0, "−0.3 to 0 eV": 0.49, "0 to 0.3 eV": 0.68, "0 to 1.5 eV": 0.91}, "shares_at_the_fermi_level_percent": {"Fe 3d": 54, "Cr 3d": 20, "Ir 5d": 12, "the rest": 14}, "states_at_the_fermi_level_per_eV_per_atom_of_its_element": {"Cr 3d": 0.47, "Fe 3d": 0.62, "Ir 5d": 0.28}}, "structure": {"cell": {"a": 3.703, "c": 7.572}, "sites": [["Cr", "2a", 0, 0, 0], ["Fe", "2b", 0, 0, 0.5], ["Fe", "2c", 0, 0.5, 0.25], ["Ir", "2d", 0, 0.5, 0.75]], "relaxed_in": "r²SCAN", "starting_structure": "a calculated one from the Alexandria database"}, "ground_state": {"method": "r²SCAN", "program": "our DFT code", "energy_above_hull_meV_per_atom": 62, "magnetic_order": "ferrimagnetic"}, "notes_on_the_results": {"notes": ["Within 1.5 eV of the Fermi level the density of states, per eV and atom and averaged over about 0.1 eV, is highest (1.75) at the lower end of that range. Within 1.5 eV of the Fermi level it is lowest (0.48) at −0.15 eV."]}, "run_times": {"this_property": ["Our DFT code, r²SCAN single point with density of states (4 atoms, 11×11×11 k-mesh, 20×20×20 k-mesh for the density of states, spin-polarised): 33 s on 16 vCPUs (AMD EPYC)."]}}